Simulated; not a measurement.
{"formula": "Ag3AsS4", "space_group": "Pmn2_1", "property": "orbital make-up of the electronic states", "method": {"name": "r²SCAN, with Löwdin's projections of the states", "program": "our DFT code", "known_error": "In our tests on 61 crystals, our DFT code and VASP agreed within 0.05 eV on a centre and 1 point on a share nine times in ten, but another choice of orbitals often changes a share by 10 to 60% of itself, and typically moves a centre by 0.1 eV, or by 0.3 for an early metal's d and 0.7 for a metal's p."}, "notes": ["Our DFT code projects the states on free atoms' orbitals, made orthogonal by Löwdin's method, and our own script averages over energy, so counts and shares are approximate.", "A shell's centre is the mean energy of the middle 80% of its filled states, over all its element's atoms, and its marks are the means around their 10% and 90% points. Its count includes its share of the bonds, so a formally empty shell has one too.", "Energies are from the valence-band top, and states are counted down to −12 eV, or −17 for As 4s, As 4p and S 3p. A shell may have gaps between its marks, so its centre is a mean and needn't be a level. Weight in a distant band can pull a mark far out, and the centre too.", "The shares of the highest filled and the lowest empty state are means over any states that are degenerate with them. Those within 0.3 eV can differ, since a flatter band nearby can outweigh that state.", "The remaining notes are on the crystal's structure and ground state.", "r²SCAN puts Cu's and Ag's filled d levels too high, so such a compound's gap is typically 0.6 to 1.1 eV too narrow, and can close."], "caution": "Some of these results are doubtful; see the notes after them.", "values": {"filled_shells": {"Ag 4d": {"electrons_per_atom": 9.8, "centre_eV": -3.18, "lower_mark_eV": -4.4, "upper_mark_eV": -1.4}, "As 4s": {"electrons_per_atom": 1.4, "centre_eV": -13.32, "lower_mark_eV": -15.9, "upper_mark_eV": -8.3}, "As 4p": {"electrons_per_atom": 2.7, "centre_eV": null, "lower_mark_eV": null, "upper_mark_eV": -2.7}, "S 3p": {"electrons_per_atom": 4.7, "centre_eV": -3.18, "lower_mark_eV": -6.1, "upper_mark_eV": -0.6}}, "shares_within_0.3_eV_of_the_valence_band_top_percent": {"S 3p": 67, "Ag 4d": 30, "As 4p": 1, "the rest": 3}, "shares_within_0.3_eV_of_the_conduction_band_bottom_percent": {"S 3p": 38, "As 4s": 16, "Ag 4d": 4, "the rest": 42}, "shares_of_the_highest_filled_state_percent": {"S 3p": 69, "Ag 4d": 29, "the rest": 2}, "shares_of_the_lowest_empty_state_percent": {"S 3p": 29, "As 4s": 16, "Ag 4d": 2, "the rest": 53}}, "structure": {"cell": {"a": 7.818, "b": 6.987, "c": 6.613}, "sites": [["Ag", "2a", 0, 0.1499, 0], ["Ag", "4b", 0.2326, 0.3091, 0.4593], ["As", "2a", 0, 0.8141, 0.4786], ["S", "2a", 0, 0.1026, 0.6098], ["S", "2a", 0, 0.8133, 0.1478], ["S", "4b", 0.2293, 0.6589, 0.5833]], "relaxed_in": "r²SCAN", "starting_structure": "a measured one from the Crystallography Open Database"}, "ground_state": {"method": "r²SCAN", "program": "our DFT code", "energy_above_hull_meV_per_atom": 0, "magnetic_order": "none"}, "notes_on_the_results": {"notes": ["Part of As 4p lies far down, among the s bands, which pull its lower mark down to −13.4 eV, and can pull its centre too, which comes out at −7.23 eV, so neither is given as a value.", "The rest of the states lies in shells that aren't named, such as most elements' outer s, or in no orbital, as between the atoms. At the conduction-band bottom it is so large that the named shells are a poor description. Most metals' empty p shells aren't projected on, so their neighbours' counts and shares take in part of that weight."]}, "run_times": {"this_property": ["Our DFT code, r²SCAN single point with density of states (16 atoms, 100 k-points, 504-point k-mesh for the density of states): 69 s on 16 vCPUs (AMD EPYC)."]}}